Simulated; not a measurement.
{"formula": "BaV3O8", "space_group": "P2_1/m", "property": "a calculation that gave no result", "of": {"calculation": "a search for hops in a learned potential", "settings": {"ion": "Ba", "by": "vacancy"}}, "method": {"name": "a search for hops in a learned potential, for the crystal as relaxed in r²SCAN+U (U = 1 eV on V)", "program": "UPET 0.3.1, and the DFT code"}, "notes": ["The remaining notes are on the crystal's structure and ground state.", "r²SCAN+U can choose the wrong magnetic order, or give one to a crystal that really has none.", "A U can give moments to a compound with one d electron that really has none, as it does the metal SrVO₃, and VO₂, whose ions really pair."], "structure": {"cell": {"a": 7.436, "b": 5.542, "c": 8.218, "beta": 107.18}, "sites": [["Ba", "2e", 0.2142, 0.25, 0.4021], ["V", "2e", 0.0716, 0.25, 0.8645], ["V", "2e", 0.5844, 0.25, 0.8175], ["V", "2e", 0.7054, 0.25, 0.2807], ["O", "2e", 0.1687, 0.25, 0.0698], ["O", "2e", 0.5669, 0.25, 0.0114], ["O", "2e", 0.8191, 0.25, 0.813], ["O", "2e", 0.827, 0.25, 0.4833], ["O", "4f", 0.1335, 0.5021, 0.7742], ["O", "4f", 0.4766, 0.003, 0.6995]], "relaxed_in": "r²SCAN+U (U = 1 eV on V)", "starting_structure": "a calculated one from the Materials Project"}, "ground_state": {"method": "r²SCAN+U", "program": "dft", "energy_above_hull_meV_per_atom": 0, "magnetic_order": "antiferromagnetic"}, "notes_on_the_results": {"notes": ["No barrier is given for Ba by vacancies, since the search in the learned potential failed to reach the saddle of a hop that may decide the barrier. So DFT had no sound path to calculate. The search ran in the learned potential PET-OMat, in a supercell of 96 atoms that repeats every 9.9 Å, with the crystal's lattice held. The vacancy and its saddles were then relaxed again in a cell of 288 atoms (15.7 Å), whose energies are given. The potential has no notion of charge. Energies are counted from the vacancy's lowest form. The lowest hops are one of 4.93 Å, with its saddle at 2.90 eV (2.21 in the smaller cell); one of 4.84 Å, at 2.96 eV. Of 4 candidate hops, 2 were followed to a saddle. As the potential relaxes them, without DFT, the hops that it followed to a saddle cross the crystal along b at 2.90 eV, which is at best an upper limit. That figure doesn't count as a value. Halfway along, and roughly relaxed by the potential in the smaller cell, one hop whose saddle wasn't reached lies at 4.59 eV. The search broke down there, so that is no result. Its band had its highest image at 4.93 eV when given up, which is no result either. Every barrier, place, length and energy here, but the perfect crystal's, comes from structures that the learned potential relaxed and DFT didn't. Fixed settings of the search for hops, unless a run says otherwise: BFGS relaxes the defect's forms to 0.015 eV/Å or for 150 steps, whichever comes first. Each hop is first relaxed halfway along, in up to 5 of the roomiest ways past the atoms in between. Only hops that may bear on a barrier, and a few more, get a band, by one of those ways. Another way gets one only if its middle lies below that band's top, so a lower way can be missed. A band starts with 5 to 9 images between its ends, and has springs of 1 eV/Å² and the improved tangent. FIRE moves it to 0.3 eV/Å or for 25 steps, and then, with its top image climbing and looser limits for the others, to 0.04 eV/Å or for 80 steps. A band that passes a resting place is split there. A top image that hasn't settled is then moved on its own, by BFGS. A hop is given up if its ends relax to other places, if over 0.12 eV/Å is left on its top image, or if an atom jumps over 2.2 Å between images. In a larger cell BFGS relaxes each form and saddle to 0.01 eV/Å or for 110 steps, with a saddle kept from moving along its band. Any band still running 120 minutes into the search is stopped, and so is any relaxation at 180 minutes. Within one search, any second potential only recalculates the energies, with no atom moved, and its figures aren't given here."]}, "run_times": {"this_calculation": ["The learned potential PET-OMat, relaxations and nudged elastic bands for a vacancy's hops, then single points of the smaller cell in MACE-MPA-0 (95 atoms, at least 2 paths, minima and saddles relaxed again with 287 atoms): 7.6 min on 16 vCPUs (AMD EPYC)."]}}